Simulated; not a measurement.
{"formula": "Mo3Se2S4", "space_group": "P3m1", "property": "second-order optical susceptibility", "method": {"name": "r²SCAN perturbation theory to third order, for the electrons at low frequency with the ions held, on the structure from r²SCAN+rVV10", "program": "The DFT code, with our own scripts for the figures over directions", "known_error": "In our tests on CdTe, ZnGeP₂, GaAs and ZnO, whose gaps in r²SCAN are under 1.5 eV, the largest entries were 1.2, 1.2, 1.35 and 3.2 times those measured with infrared light (ZnO's by Zu et al., arXiv:2304.14532), and a smaller entry was far rougher."}, "notes": ["The response has local fields but no excitons, and keeps r²SCAN's own gap, which is about 1.1 eV on its k-mesh, though a mesh can miss the band edges.", "d is half of χ⁽²⁾, in Voigt's notation with x along a and z along c. Symmetry, and Kleinman's at low frequency, gives the entries that aren't listed, and all change sign in the inverted crystal.", "A powder's d is Kurtz and Perry's root mean square over orientations, which ignores phase matching. The largest d is a size, without its sign."], "caution": "The crystal's structure or ground state is in some doubt; see the notes after the results.", "structure": {"cell": {"a": 3.214, "c": 19.581}, "sites": [["Mo", "1a", 0, 0, 0], ["Mo", "1a", 0, 0, 0.3572], ["Mo", "1b", "1/3", "2/3", 0.673], ["Se", "1b", "1/3", "2/3", 0.0863], ["Se", "1b", "1/3", "2/3", 0.9137], ["S", "1a", 0, 0, 0.5942], ["S", "1a", 0, 0, 0.7518], ["S", "1b", "1/3", "2/3", 0.2785], ["S", "1b", "1/3", "2/3", 0.436]], "relaxed_in": "r²SCAN+rVV10", "starting_structure": "a calculated one from the Alexandria database"}, "values": {"powder_d_pm_per_V": 4.54, "largest_d_with_pump_and_harmonic_polarised_alike_pm_per_V": 8.39, "light_polarised_for_that_d": "along c", "d_pm_per_V": {"d33": -8.39, "d31": 3.6, "d22": 2.46}, "refractive_indices_for_light_polarised": {"across c": 3.847, "along c": 2.312}, "miller_ratio_pm_per_V": 0.004}, "ground_state": {"method": "r²SCAN+rVV10", "program": "dft", "energy_above_hull_meV_per_atom": 20, "magnetic_order": "none"}, "notes_on_the_results": {"notes": ["Miller's ratio is the powder's d over the cube of the mean linear susceptibility. The run bounds its own numerical error at 0.10 pm/V in an entry of d.", "The remaining notes are on the crystal's structure and ground state.", "In a separate calculation of its elastic constants at 0 K, a strain lowered the structure's energy, so it came out mechanically unstable. These values are for it undistorted.", "At its size, the gap in r²SCAN+rVV10 is typically 20 to 40% too narrow, by our tests, and can be under half the real one."]}, "run_times": {"this_property": ["r²SCAN DFPT Raman tensors and χ⁽²⁾ with their ground state (9 atoms, 98 k-points, 507-point k-mesh for the density and further k-points of its own for the field's response): 1.8 min on 16 vCPUs (AMD EPYC)."]}}